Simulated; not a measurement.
{"formula": "YbRhGe", "space_group": "Pnma", "property": "orbital make-up of the electronic states", "method": {"name": "r²SCAN, with Löwdin's projections of the states", "program": "our DFT code", "known_error": "In our tests on 61 crystals, our DFT code and VASP agreed within 0.05 eV on a centre and 1 point on a share nine times in ten, but another choice of orbitals often changes a share by 10 to 60% of itself, and typically moves a centre by 0.1 eV, or by 0.3 for an early metal's d and 0.7 for a metal's p."}, "notes": ["Our DFT code projects the states on free atoms' orbitals, made orthogonal by Löwdin's method, and our own script averages over energy, so counts and shares are approximate.", "A shell's centre is the mean energy of the middle 80% of its filled states, over all its element's atoms, and its marks are the means around their 10% and 90% points. Its count includes its share of the bonds, so a formally empty shell has one too.", "Energies are from the Fermi level, and states are counted down to −12 eV, or −17 for Yb 5d, Ge 4s and Ge 4p. A shell may have gaps between its marks, so its centre is a mean and needn't be a level. Weight in a distant band can pull a mark far out, and the centre too.", "Densities of states are of both spins, and are converged to about 5%, except beside narrow peaks and in dips. Those at the Fermi level are averaged over about 0.1 eV, so beside a steep edge they take in its tail.", "The rest of the states lies in shells that aren't named, such as most elements' outer s, or in no orbital, as between the atoms. Most metals' empty p shells aren't projected on, so their neighbours' counts and shares take in part of that weight.", "The d shell of Yb is wide enough to take in part of the neighbours' states, so its weight in the filled states and at the Fermi level can be too high.", "These states are calculated without spin–orbit coupling, which would split Yb 4f.", "The remaining notes are on the crystal's structure and ground state.", "r²SCAN binds trivalent Yb too weakly, by about 0.6 eV for each Yb atom beyond its usual error, and divalent YbCl₂ by 0.4, in our tests against measurement. It also puts Yb's filled 4f levels too high, which narrows the gap of a compound of divalent Yb or closes it."], "caution": "The crystal's structure or ground state is in some doubt; see the notes after the results.", "structure": {"cell": {"a": 7.027, "b": 4.304, "c": 7.299}, "sites": [["Yb", "4c", -0.0002, 0.25, 0.1876], ["Rh", "4c", 0.3485, 0.25, 0.9327], ["Ge", "4c", 0.204, 0.25, 0.6071]], "relaxed_in": "r²SCAN", "starting_structure": "a calculated one from the Materials Project"}, "values": {"filled_shells": {"Yb 5d": {"electrons_per_atom": 1.9, "centre_eV": -3.45, "lower_mark_eV": -9.2, "upper_mark_eV": -0.4}, "Yb 4f": {"electrons_per_atom": 13.7, "centre_eV": -0.29, "lower_mark_eV": -0.4, "upper_mark_eV": -0.2}, "Rh 4d": {"electrons_per_atom": 8.4, "centre_eV": -2.6, "lower_mark_eV": -4.3, "upper_mark_eV": -1.0}, "Ge 4s": {"electrons_per_atom": 1.2, "centre_eV": -9.17, "lower_mark_eV": -9.9, "upper_mark_eV": -5.7}, "Ge 4p": {"electrons_per_atom": 2.7, "centre_eV": -3.18, "lower_mark_eV": -4.8, "upper_mark_eV": -0.6}}, "states_at_the_fermi_level_per_eV_per_atom": 1.06, "mean_states_per_eV_per_atom_in_ranges_from_the_fermi_level": {"−1.5 to 0 eV": 3.61, "−0.3 to 0 eV": 9.02, "0 to 0.3 eV": 0.56, "0 to 1.5 eV": 0.54}, "shares_at_the_fermi_level_percent": {"Yb 4f": 58, "Rh 4d": 14, "Ge 4p": 13, "Yb 5d": 12, "Ge 4s": 1, "the rest": 3}, "states_at_the_fermi_level_per_eV_per_atom_of_its_element": {"Yb 5d": 0.37, "Yb 4f": 1.86, "Rh 4d": 0.44, "Ge 4s": 0.021, "Ge 4p": 0.42}}, "ground_state": {"method": "r²SCAN", "program": "our DFT code", "energy_above_hull_meV_per_atom": 0, "magnetic_order": "none"}, "notes_on_the_results": {"notes": ["Within 1.5 eV of the Fermi level the density of states, per eV and atom and averaged over about 0.1 eV, is highest (17.80) at −0.30 eV. It stays above half of that from −0.42 to −0.18 eV. Within 1.5 eV of the Fermi level it is lowest (0.37) at the upper end of that range.", "The remaining notes are on the crystal's structure and ground state.", "Spin–orbit coupling takes the ground state's density of states at the Fermi level from 1.06 to 2.87 per eV per atom. So large a change may come from a sharp peak, and is then unreliable."]}, "run_times": {"this_property": ["Our DFT code, r²SCAN single point with density of states (12 atoms, 200 k-points, 1,350-point k-mesh for the density of states): 45 s on 16 vCPUs (AMD EPYC)."]}}